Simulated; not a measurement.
{"formula": "GeSe2", "space_group": "P2_1/c", "property": "point defect", "of": {"defect": "Se on Ge's site", "site": ["Ge", "4e", 0.1592, 0.5005, 0.2994]}, "method": {"name": "r²SCAN+rVV10 supercell at one k-point, searched from several starting structures in PBEsol, corrected for its size, and set against HSE06's band edges, with the energies of the states that are stable or nearly so from a larger supercell of 192 atoms", "program": "VASP 6.6.1, with our DFT code for the band edges and the permittivity, and pydefect 0.10.1 for the correction", "known_error": "This sort of defect wasn't checked systematically, but donors' levels deeper than 0.1 eV were 0.4 eV from measured ones on average, and anion vacancies' 0.6 eV; formation energies were 0.5 eV off for Schottky and Frenkel pairs, nearly all in halides, and a like calculation of neutral oxygen vacancies was 0.8 eV off; those tests had no larger supercell."}, "notes": ["Only the nearest neighbours are listed, so longer bonds may be left out. An element's sites are numbered in the order in which the structure lists them. HSE06 often makes so wide a gap too narrow, by a few tenths of an eV or, in the widest, by over 2 eV, so levels may lie further from one edge or both than is given, and one just inside the true gap may be missed. The edges' error also passes into the formation energies of charged states, and of those with a shallow or localised carrier.", "The remaining notes are on the crystal's structure and ground state.", "A real form can lie above another if it is made at high pressure or temperature. DFT can also misrank two forms, as r²SCAN puts rutile above anatase, and hcp Co above bcc.", "The gap in r²SCAN+rVV10 is typically 20 to 30% too narrow, by our tests."], "caution": "Some of these results are doubtful; see the notes after them.", "structure": {"cell": {"a": 7.035, "b": 16.937, "c": 11.844, "beta": 90.84}, "sites": [["Ge", "4e", 0.1708, 0.1492, 0.2772], ["Ge", "4e", 0.1592, 0.5005, 0.2994], ["Ge", "4e", 0.342, 0.1537, 0.7216], ["Ge", "4e", 0.326, 0.6903, 0.2269], ["Se", "4e", 0.0824, 0.6605, 0.0948], ["Se", "4e", 0.1585, 0.2449, 0.1334], ["Se", "4e", 0.174, 0.0223, 0.1927], ["Se", "4e", 0.2296, 0.116, 0.9019], ["Se", "4e", 0.2774, 0.0358, 0.6195], ["Se", "4e", 0.326, 0.6775, 0.791], ["Se", "4e", 0.3278, 0.6071, 0.3863], ["Se", "4e", 0.4259, 0.1705, 0.4034]], "relaxed_in": "r²SCAN+rVV10", "starting_structure": "a calculated one from the Materials Project"}, "values": {"host_band_gap_eV": 2.44, "stable_charges": [2, 0, -2], "further_charges_may_be_stable": true, "transition_levels": [{"charges": "+2/0", "above_valence_band_eV": 0.48, "below_conduction_band_eV": 1.96}, {"charges": "0/-2", "above_valence_band_eV": 1.79, "below_conduction_band_eV": 0.65}], "formation_energy_with_fermi_level_at_valence_band_top_eV": {"+2": 0.39, "+1": 0.95, "0": 1.36, "-1": 3.2, "-2": 4.93}, "formation_energy_with_fermi_level_in_mid_gap_eV": 1.36, "growth_for_these_energies": {"favours_the_defect": "most", "chemical_potentials_from_elements_at_0_K_eV": {"Se": -0.02, "Ge": -0.83}, "in_equilibrium_with": ["solid Ge₄Se₉ from the Materials Project"]}, "opposite_growth": {"chemical_potentials_from_elements_at_0_K_eV": {"Se": -0.39, "Ge": -0.09}, "in_equilibrium_with": ["solid GeSe from Alexandria"], "adds_to_formation_energy_eV": 1.11}, "capture_of_a_carrier": {"charge_before": -2, "captures": "hole", "zero_phonon_line_eV": 1.73, "relaxation_energy_eV": 0.41, "mean_phonon_energy_meV": 18, "huang_rhys_factor": null, "classical_barrier_to_nonradiative_capture_eV": 1.06, "emission_peak_if_radiative_eV": 1.32, "emission_width_at_300_K_eV": 0.35}}, "ground_state": {"method": "r²SCAN+rVV10", "program": "our DFT code", "energy_above_hull_meV_per_atom": 9, "magnetic_order": "none"}, "notes_on_the_results": {"notes": ["Charges from +2 to −2 were calculated, in a supercell of 96 atoms whose images lie 13.7 Å apart. There, at one mean-value k-point, away from Γ, VASP relaxed 76 defect structures with PBEsol, and then, with r²SCAN+rVV10, the best at each charge that the defect held. A relaxation stops, often at its first step in the second functional, once it is predicted to gain under 4 meV more in the first or 8 meV in the second, and that gain is counted. One that runs out of steps may have up to 50 meV left. The size correction (after Kumagai and Oba) uses a static permittivity of 5.4 to 9.5 by axis. Each of three sites of Ge had its own search through the charges. The numbers here are for the site Ge2, on which the defect costs least in r²SCAN+rVV10, to within 0.05 eV, at a charge of 0. Of the four sites that Ge has, only three were calculated.", "Aligned by the mean electrostatic potential, HSE06's valence-band top lies 0.29 eV below r²SCAN+rVV10's, and its conduction-band bottom 0.29 eV above r²SCAN+rVV10's, whose gap is 1.86 eV with the supercell's settings. Unless it is said below, a deep level stays put while those edges move, so its depth changes by that edge's shift.", "With r²SCAN+rVV10, VASP also relaxed the states that are stable or nearly so in a larger supercell, of 192 atoms whose images lie 18.3 Å apart, and corrected them likewise. That changed their energies by −0.11 eV at +2, −0.03 eV at +1, −0.01 eV at 0, −0.02 eV at −1 and −0.04 eV at −2. The results include those changes, while the structures, the relaxation that follows a capture and any other state's energy are the first cell's. Counting from the valence-band top, the first cell alone gave (+2/0) at 0.43 eV; (0/−2) at 1.80 eV.", "The level (+2/0) takes more than one electron at once, but there the charge +1 lies 0.08 eV higher, so near that a negative U isn't shown. The level (0/−2) takes more than one electron at once, but there the charge −1 lies 0.05 eV higher, so near that a negative U isn't shown.", "At a charge of +2, it has 3 Se at 2.41 to 2.43 Å, where Ge had 4 Se at 2.38 Å (of which 1 Se is now 3.46 Å away), and one Se atom has moved 1.0 Å away from the defect's site. At a charge of 0, it has 4 Se at 2.44 to 2.63 Å, where Ge had 4 Se at 2.38 Å, and lies 0.4 Å off the site. At a charge of −2, it has 3 Se at 2.34 to 2.73 Å, where Ge had 4 Se at 2.38 Å (of which 1 Se is now 3.72 Å away), and lies 0.9 Å off the site.", "At a charge of −2 the defect can capture a hole from the valence-band top, which frees 1.73 eV. The atoms then move, by 19.0 amu^½ Å in mass-weighted distance, and give 0.41 eV to phonons, so the emission peaks at 1.32 eV. Of that relaxation, 0.04 eV is the correction for the cell's size, mostly for the ions' polarisation beyond it. The motion and its forces are only those within the cell. By the forces that set off that motion, the phonons' mean energy is 18 meV, and so the Huang–Rhys factor is 23. That makes the band 0.20 eV wide at half its height in the cold, and 0.35 eV at 300 K. The two states' parabolas cross 1.1 eV up, which is the classical barrier to capture without light. Any error in HSE06's gap passes into these energies. This capture is at the level (−1/−2), 1.73 eV above the valence-band top and 0.71 eV below the conduction-band bottom. That isn't among the levels above, since the state at a charge of −1 misses being stable by 0.05 eV where it comes nearest. In that state, with one unpaired electron and 79% of the atoms' spin on two Se, it has 3 Se at 2.43 to 2.66 Å, where Ge had 4 Se at 2.38 Å (of which 1 Se is now 3.12 Å away), and lies 0.6 Å off the site. Stiff modes rule the phonons' mean energy, and far softer ones the atoms' motion, so that Huang–Rhys factor can't be trusted. In our tests in GaN, this method's emission peaks were 0.15 to 0.9 eV too low.", "The levels on the other sites are only for information, and are from r²SCAN+rVV10's energies in the first supercell, counted from HSE06's valence-band top. On Ge4 it costs 0.20 eV more in mid-gap, and has (+2/0) at 0.39 eV; (0/−1) at 1.61 eV; (−1/−2) at 1.87 eV. On Ge1 it costs 0.26 eV more in mid-gap, and has (+2/+1) at 0.09 eV; (+1/0) at 0.30 eV; (0/−1) at 1.69 eV; (−1/−2) at 1.92 eV.", "The remaining notes are on the crystal's structure and ground state.", "The crystal lies 9 meV per atom above another structure of this formula, one from the Materials Project in space group I-42d, whose strongest bonds, judged by their lengths, form a three-dimensional network."]}, "run_times": {"this_property": ["Our DFT code, r²SCAN single point (48 atoms, 8 k-points): 43 s on 4 vCPUs (AMD EPYC 9R45).", "Our DFT code, r²SCAN single point (48 atoms, 36 k-points): 36 s on 16 vCPUs (AMD EPYC).", "Our DFT code, r²SCAN single point with band energies, 4 runs (48 atoms): from 37 s (8 k-points, bands at 10 k-points) to 62 s (8 k-points, bands at 27 k-points) on 16 vCPUs (Intel Xeon), summing to 3.1 min.", "Our DFT code, HSE06 single point with band energies (48 atoms, 4 k-points, bands at 2 k-points): 50 min on 32 vCPUs (AMD EPYC).", "Our DFT code, r²SCAN DFPT Γ-point phonons, permittivity and Born charges with their ground state (48 atoms, 12 k-points, 30-point k-mesh for the density and further k-points of its own for the field's response): 30 min on 16 vCPUs (Intel Xeon).", "pydefect, finite-size charge corrections, 66 runs: 1 to 4 s each on 4 vCPUs, summing to 2.5 min.", "Its runs, timed or not, include those on the perfect crystal, and any on an element, but not those behind its hull of competing phases."]}}